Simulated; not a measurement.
{"formula": "Li4CaB10O16(OH)4", "space_group": "Pnc2", "property": "point defect", "of": {"defect": "Si on B's site", "site": ["B", "2b", 0.5, 0, 0.9676]}, "method": {"name": "HSE06 supercell at one k-point, with the atoms held where r²SCAN left them after a search in PBEsol, and corrected for its size", "program": "VASP 6.6.1, with our DFT code for the band gap and the permittivities, and pydefect 0.10.1 for the correction"}, "notes": ["Only the nearest neighbours are listed, so longer bonds may be left out.", "The remaining notes are on the crystal's structure and ground state.", "The gap in r²SCAN is typically 20 to 30% too narrow, by our tests."], "caution": "Some of these results are doubtful; see the notes after them.", "values": {"host_band_gap_eV": 6.85, "stable_charges": [1, -1], "transition_levels": [{"charges": "+1/-1", "above_valence_band_eV": 4.64, "below_conduction_band_eV": 2.21}]}, "structure": {"cell": {"a": 8.284, "b": 8.793, "c": 9.335}, "sites": [["Li", "4c", 0.1767, 0.057, 0], ["Li", "4c", 0.3246, 0.5464, 0.1907], ["Ca", "2a", 0, 0, 0.372], ["H", "4c", 0.3194, 0.1211, 0.3649], ["H", "4c", 0.3147, 0.6475, 0.7686], ["B", "2a", 0, 0, 0.7206], ["B", "2b", 0.5, 0, 0.9676], ["B", "4c", 0.0714, 0.7484, 0.608], ["B", "4c", 0.1821, 0.225, 0.752], ["B", "4c", 0.3165, 0.7231, 0.4516], ["B", "4c", 0.4304, 0.2399, 0.0945], ["O", "4c", 0.0665, 0.1811, 0.1611], ["O", "4c", 0.0976, 0.5976, 0.1191], ["O", "4c", 0.1016, 0.0932, 0.8077], ["O", "4c", 0.1779, 0.6606, 0.5354], ["O", "4c", 0.2193, 0.1753, 0.3747], ["O", "4c", 0.2441, 0.6685, 0.8481], ["O", "4c", 0.3257, 0.1752, 0.6744], ["O", "4c", 0.3944, 0.0925, 0.0641], ["O", "4c", 0.399, 0.5996, 0.3815], ["O", "4c", 0.4277, 0.6935, 0.051]], "relaxed_in": "r²SCAN", "starting_structure": "a calculated one from the Materials Project"}, "ground_state": {"method": "r²SCAN", "program": "our DFT code", "energy_above_hull_meV_per_atom": 2, "magnetic_order": "none"}, "notes_on_the_results": {"notes": ["Charges from +1 to −1 were calculated, in a supercell of 156 atoms whose images lie 12.1 Å apart. There, at one mean-value k-point, away from Γ, VASP relaxed 14 defect structures with PBEsol, and then, with r²SCAN, the best at each charge that the defect held. A relaxation stops, often at its first step in the second functional, once it is predicted to gain under 4 meV more in the first or 8 meV in the second, and that gain is counted. One that runs out of steps may have up to 50 meV left. The size correction (after Kumagai and Oba) uses a static permittivity of 6.5 to 8.6 by axis. Of three sites it is on the one that is lowest at a charge of +1, by 0.10 and 0.51 eV in PBEsol. Its other charges were started only there, and on another site its levels may differ. Of the six sites that B has, only three were calculated.", "VASP then ran HSE06 on four of the defect's structures and on the perfect cell, with the atoms held. Those are the states that were stable in r²SCAN or might become so, and the hybrid hasn't tested any other charge. The valence-band top is the perfect cell's highest level, moved by r²SCAN's step from its k-point to the true top, and the gap of 6.9 eV is HSE06's by our DFT code.", "As the Fermi level rises through the gap, the defect's charge goes from +1 to −1. (+1/−1) lies 4.64 eV above the valence-band top and 2.21 eV below the conduction-band bottom. It takes more than one electron at once (negative U), and there the charge 0 lies 1.19 eV higher.", "Counting from the valence-band top, the study from r²SCAN's energies, in the same gap, has (+1/−1) at 4.54 eV. Not all of that study's levels are settled.", "At a charge of +1, it has 4 O at 1.61 to 1.64 Å, where B had 4 O at 1.45 to 1.50 Å. At a charge of −1, it has 4 O at 1.60 to 1.65 Å, where B had 4 O at 1.45 to 1.50 Å, and one H atom has moved 1.6 Å off its site.", "HSE06 often makes so wide a gap too narrow, by a few tenths of an eV or, in the widest, by over 2 eV, so levels may lie further from one edge or both than is given, and one just inside the true gap may be missed."], "on_the_method": {"known_error": "Twenty donors' levels were 0.13 eV from measured ones on average, but the eight deeper than 0.1 eV were 0.3 off and the worst 1.2."}}, "run_times": {"this_property": ["Our DFT code, r²SCAN single point (78 atoms, 3×3×3 k-mesh): 28 s on 16 vCPUs (Intel Xeon).", "Our DFT code, HSE06 single point (78 atoms, 8 k-points): 5.0 min on 16 vCPUs (Intel Xeon).", "Our DFT code, r²SCAN single point with band energies (78 atoms, 36 k-points, bands at 4 k-points): 17 s on 16 vCPUs (AMD EPYC).", "Our DFT code, r²SCAN DFPT Γ-point phonons, permittivity and Born charges with their ground state (78 atoms, 3×3×3 k-mesh, further k-points of its own for the field's response): 13 min on 16 vCPUs (Intel Xeon).", "pydefect, finite-size charge corrections, 22 runs: 2 to 4 s each on 4 vCPUs, summing to 58 s.", "Its runs, timed or not, include those on the perfect crystal, and the semilocal search for the defect's structures."]}}